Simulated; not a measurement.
{"formula": "RbZn2(HPO4)(PO4)", "space_group": "P-1", "property": "orbital make-up of the electronic states", "method": {"name": "r²SCAN, with Löwdin's projections of the states", "program": "our DFT code", "known_error": "In our tests on 61 crystals, our DFT code and VASP agreed within 0.05 eV on a centre and 1 point on a share nine times in ten, but another choice of orbitals often changes a share by 10 to 60% of itself, and typically moves a centre by 0.1 eV, or by 0.3 for an early metal's d and 0.7 for a metal's p."}, "notes": ["Our DFT code projects the states on free atoms' orbitals, made orthogonal by Löwdin's method, and our own script averages over energy, so counts and shares are approximate.", "A shell's centre is the mean energy of the middle 80% of its filled states, over all its element's atoms, and its marks are the means around their 10% and 90% points. Its count includes its share of the bonds, so a formally empty shell has one too.", "What a shell has below the lowest energy that is counted, as in the 2s bands of N, O and F, is left out, so its count can be short.", "In our tests against measurement (in arXiv:1505.05245 and arXiv:2007.11150), r²SCAN put the d states of Zn and Cd 1.6 to 3.2 eV too high.", "Energies are from the valence-band top, and states are counted down to −12 eV, or −17 for Rb 4p and Zn 3d. A shell may have gaps between its marks, so its centre is a mean and needn't be a level. Weight in a distant band can pull a mark far out, and the centre too.", "The shares of the highest filled and the lowest empty state are means over any states that are degenerate with them. Those within 0.3 eV can differ, since a flatter band nearby can outweigh that state.", "These states are calculated without spin–orbit coupling, which would split Rb 4p.", "The remaining notes are on the crystal's structure and ground state.", "The gap in r²SCAN is typically 20 to 30% too narrow, by our tests."], "caution": "Some of these results are doubtful; see the notes after them.", "structure": {"cell": {"a": 5.237, "b": 8.87, "c": 9.76, "alpha": 75.36, "beta": 77.3, "gamma": 73.74}, "sites": [["Rb", "2i", 0.2079, 0.2064, 0.3213], ["Zn", "2i", 0.1144, 0.1166, 0.7734], ["Zn", "2i", 0.3094, 0.3887, 0.8883], ["H", "2i", 0.44, 0.5797, 0.5963], ["P", "2i", 0.17, 0.7443, 0.9506], ["P", "2i", 0.3876, 0.7471, 0.3862], ["O", "2i", 0.0282, 0.2686, 0.9021], ["O", "2i", 0.0706, 0.9046, 0.8528], ["O", "2i", 0.0849, 0.7971, 0.3863], ["O", "2i", 0.1475, 0.6116, 0.8823], ["O", "2i", 0.4285, 0.6951, 0.5493], ["O", "2i", 0.4557, 0.7265, 0.9757], ["O", "2i", 0.4732, 0.3983, 0.6844], ["O", "2i", 0.4834, 0.1119, 0.6801]], "relaxed_in": "r²SCAN", "starting_structure": "a measured one from the Crystallography Open Database"}, "values": {"filled_shells": {"Rb 4p": {"electrons_per_atom": 6.0, "centre_eV": -8.28, "lower_mark_eV": -8.4, "upper_mark_eV": -8.0}, "Zn 3d": {"electrons_per_atom": 9.9, "centre_eV": -3.81, "lower_mark_eV": -5.5, "upper_mark_eV": -1.7}, "H 1s": {"electrons_per_atom": 0.4, "centre_eV": -7.96, "lower_mark_eV": -9.3, "upper_mark_eV": -4.4}, "P 3p": {"electrons_per_atom": 1.1, "centre_eV": -5.03, "lower_mark_eV": -6.9, "upper_mark_eV": -2.3}, "O 2p": {"electrons_per_atom": 5.2, "centre_eV": -2.88, "lower_mark_eV": -6.7, "upper_mark_eV": -0.4}}, "shares_within_0.3_eV_of_the_valence_band_top_percent": {"O 2p": 88, "Zn 3d": 10, "the rest": 1}, "shares_within_0.3_eV_of_the_conduction_band_bottom_percent": {"O 2p": 4, "H 1s": 1, "the rest": 94}, "shares_of_the_highest_filled_state_percent": {"O 2p": 87, "Zn 3d": 11, "the rest": 1}, "shares_of_the_lowest_empty_state_percent": {"O 2p": 3, "H 1s": 1, "the rest": 96}}, "ground_state": {"method": "r²SCAN", "program": "our DFT code", "energy_above_hull_meV_per_atom": 0, "magnetic_order": "none"}, "notes_on_the_results": {"notes": ["The highest energy at which Rb 4p holds most of the states is −8.15 eV, with no empty range between that and the next filled states.", "The rest of the states lies in shells that aren't named, such as most elements' outer s, or in no orbital, as between the atoms. At the conduction-band bottom it is so large that the named shells are a poor description. Most metals' empty p shells aren't projected on, so their neighbours' counts and shares take in part of that weight."]}, "run_times": {"this_property": ["Our DFT code, r²SCAN single point with density of states (28 atoms, 45 k-points, 462-point k-mesh for the density of states): 79 s on 16 vCPUs (AMD EPYC)."]}}